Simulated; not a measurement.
{"formula": "CaFeC", "space_group": "P4/nmm", "property": "band gap", "method": {"name": "HSE06, without phonons or spin–orbit coupling", "program": "dft", "known_error": "In our tests HSE06 closed several narrow gaps, of up to 0.3 eV, and an optical one of 0.75 eV. A zero can also be false where the real crystal has a lower symmetry."}, "notes": ["The remaining notes are on the crystal's structure and ground state.", "r²SCAN puts the magnetic metals Cr, Fe and Co too low in energy beside many of their compounds, so one that has been made can seem unstable, most of all where that element is among its competing phases.", "r²SCAN+rVV10 can give a metal moments that are too large, or that the real one lacks, and can choose the wrong order."], "caution": "Some of these results are doubtful; see the notes after them.", "values": {"band_gap_eV": 0.0}, "structure": {"origin_choice": 2, "cell": {"a": 3.456, "c": 8.039}, "sites": [["Ca", "2c", 0.25, 0.25, 0.294], ["Fe", "2a", 0.75, 0.25, 0], ["C", "2c", 0.25, 0.25, 0.8939]], "relaxed_in": "r²SCAN+rVV10", "starting_structure": "a calculated one from the Open Quantum Materials Database"}, "ground_state": {"method": "r²SCAN+rVV10", "program": "dft", "energy_above_hull_meV_per_atom": 167, "band_gap_eV": 0.0, "magnetic_order": "antiferromagnetic"}, "notes_on_the_results": {"notes": ["The bands touch, cross or nearly do, so any gap is under 0.05 eV.", "The band edges aren't followed once the gap has closed, so how far the bands overlap or have crossed is unknown.", "The moments change markedly in HSE06: one on Fe is 2.23 μB, against 1.10 μB in r²SCAN+rVV10."]}, "run_times": {"this_property": ["HSE06 single point with band energies, 4 runs (6 atoms, 144 k-points, spin-polarised): from 43 s (bands at 3 k-points) to 65 s (bands at 10 k-points) on 16 vCPUs (AMD EPYC), summing to 3.6 min.", "HSE06 single point (6 atoms, 144 k-points, spin-polarised): 27 s on 16 vCPUs (AMD EPYC).", "Together these used 65 vCPU-minutes."]}}